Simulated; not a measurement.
{"formula": "Ag3NbSe2S2", "space_group": "Cmm2", "property": "point defect", "of": {"defect": "F on S's site"}, "method": {"name": "r²SCAN+rVV10 supercell at one k-point, searched from several starting structures in PBEsol, corrected for its size, and set against HSE06's band edges", "program": "VASP 6.6.1, with our DFT code for the band edges and the permittivity, and pydefect 0.10.1 for the correction"}, "notes": ["Charges from +1 to −1 were calculated, in a supercell of 48 atoms whose images lie 10.7 Å apart. There, at one mean-value k-point, away from Γ, VASP relaxed twelve defect structures with PBEsol, and then, with r²SCAN+rVV10, the best at each charge that the defect held. A relaxation stops, often at its first step in the second functional, once it is predicted to gain under 4 meV more in the first or 8 meV in the second, and that gain is counted. One that runs out of steps may have up to 50 meV left. The size correction (after Kumagai and Oba) uses a static permittivity of 5.5 to 5.7 by axis.", "Only the nearest neighbours are listed, so longer bonds may be left out.", "The remaining notes are on the crystal's structure and ground state.", "r²SCAN+rVV10 puts Cu's and Ag's filled d levels too high, so such a compound's gap is typically 0.6 to 1.1 eV too narrow, and can close."], "caution": "Some of these results are doubtful; see the notes after them.", "values": {"host_band_gap_eV": 2.28, "stable_charges": [1, 0, -1], "transition_levels": [{"charges": "+1/0", "above_valence_band_eV": 1.19, "below_conduction_band_eV": 1.09}, {"charges": "0/-1", "above_valence_band_eV": 1.58, "below_conduction_band_eV": 0.7}], "formation_energy_with_fermi_level_at_valence_band_top_eV": {"+1": 1.18, "0": 2.37, "-1": 3.95}, "formation_energy_with_fermi_level_in_mid_gap_eV": 2.32, "growth_for_these_energies": {"favours_the_defect": "most", "chemical_potentials_from_elements_at_0_K_eV": {"F": -3.42, "S": -0.32}, "in_equilibrium_with": ["the phases into which the crystal would decompose, in its place", "solid AgSe₂ (structure by analogy)", "solid Ag₂Se from the Materials Project", "solid AgNb₃S₆ (structure by analogy)", "solid NbF₅ from the Materials Project", "solid NbSe₃ from the Materials Project"]}, "unpaired_electrons": {"+1": 0, "0": 1, "-1": 0}, "capture_of_a_carrier": {"charge_before": 0, "captures": "hole", "zero_phonon_line_eV": 1.19, "relaxation_energy_eV": 0.43, "mean_phonon_energy_meV": 25, "huang_rhys_factor": 16.9, "classical_barrier_to_nonradiative_capture_eV": 0.34, "emission_peak_if_radiative_eV": 0.76, "emission_width_at_300_K_eV": 0.36}}, "structure": {"cell": {"a": 8.347, "b": 8.773, "c": 6.051}, "sites": [["Ag", "2a", 0, 0, 0], ["Ag", "4c", 0.25, 0.25, 0.4981], ["Nb", "2a", 0, 0, 0.4995], ["Se", "4d", 0.2452, 0, 0.7348], ["S", "4e", 0, 0.2163, 0.2748]], "relaxed_in": "r²SCAN+rVV10", "starting_structure": "a calculated one from the Open Quantum Materials Database"}, "ground_state": {"method": "r²SCAN+rVV10", "program": "our DFT code", "energy_above_hull_meV_per_atom": 60, "magnetic_order": "none"}, "notes_on_the_results": {"notes": ["Aligned by the mean electrostatic potential, HSE06's valence-band top lies 0.34 eV below r²SCAN+rVV10's, and its conduction-band bottom 0.30 eV above r²SCAN+rVV10's, whose gap is 1.64 eV with the supercell's settings. Unless it is said below, a deep level stays put while those edges move, so its depth changes by that edge's shift.", "At a charge of +1, it has 1 Nb at 1.92 Å, where S had 1 Nb at 2.33 Å and 3 Ag at 2.51 Å (of which 3 Ag are now 2.90 to 2.97 Å away), and lies 0.5 Å off the site. At a charge of 0, with one unpaired electron and 80% of the atoms' spin on one Nb, it has 1 Nb at 1.98 Å, where S had 1 Nb at 2.33 Å and 3 Ag at 2.51 Å (of which 3 Ag are now 2.72 to 3.18 Å away), and lies 0.8 Å off the site. At a charge of −1, it has 1 Nb at 2.00 Å and 1 Ag at 2.54 Å, where S had 1 Nb at 2.33 Å and 3 Ag at 2.51 Å (of which 2 Ag are now 2.96 to 3.12 Å away), and lies 1.2 Å off the site, and one Ag atom has moved 1.2 Å away from the defect's site.", "These energies put the crystal 60 meV per atom above its competing phases of other formulas, so it is taken as level with them, which narrows the chemical potentials' range or fixes them.", "At a charge of 0 the defect can capture a hole from the valence-band top, which frees 1.19 eV. The atoms then move, by 5.7 amu^½ Å in mass-weighted distance, and give 0.43 eV to phonons, so the emission peaks at 0.76 eV. Of that relaxation, 0.03 eV is the correction for the cell's size, mostly for the ions' polarisation beyond it. The motion and its forces are only those within the cell. By the forces that set off that motion, the phonons' mean energy is 25 meV, and so the Huang–Rhys factor is 17. That makes the band 0.25 eV wide at half its height in the cold, and 0.36 eV at 300 K. The two states' parabolas cross 0.34 eV up, which is the classical barrier to capture without light. Any error in HSE06's gap passes into these energies. Stiff modes rule the phonons' mean energy, so the Huang–Rhys factor is a lower bound. In our tests in GaN, this method's emission peaks were 0.15 to 0.9 eV too low.", "F₂ is taken as no richer than at 1000 K and 1 bar, and all else is at 0 K. No growth is in equilibrium with so unstable a crystal. Its own atoms' chemical potentials are on average 0.06 eV higher than those that are used, and one element's may be many times that, which would shift the formation energies, but not the levels."], "on_the_method": {"known_error": "Twenty donors' levels were 0.15 eV from measured ones on average, but the seven deeper than 0.1 eV were 0.4 off and the worst 1.4; formation energies were 0.5 eV off for Schottky and Frenkel pairs, nearly all in halides, and a like calculation of neutral oxygen vacancies was 0.8 eV off."}}, "run_times": {"this_property": ["Our DFT code, r²SCAN single point, 2 runs (8 atoms): 8 s (48 k-points) and 15 s (180 k-points) on 4 vCPUs (AMD EPYC).", "Our DFT code, r²SCAN single point with band energies, 3 runs (8 atoms, 48 k-points): from 15 s (bands at 7 k-points) to 20 s (bands at 70 k-points) on 4 vCPUs (AMD EPYC), summing to 52 s.", "Our DFT code, HSE06 single point with band energies (8 atoms, 54 k-points, bands at 4 k-points): 70 s on 16 vCPUs (AMD EPYC).", "Our DFT code, r²SCAN single point with band energies (8 atoms, 108 k-points, bands at 4 k-points): 11 s on 4 vCPUs (AMD EPYC).", "Our DFT code, r²SCAN DFPT Γ-point phonons, permittivity and Born charges with their ground state (8 atoms, 105 k-points, further k-points of its own for the field's response): 35 s on 16 vCPUs (AMD EPYC).", "pydefect, finite-size charge corrections, 13 runs: 2 s each on 4 vCPUs, summing to 26 s.", "Its runs, timed or not, include those on the perfect crystal, and any on an element, but not those behind its hull of competing phases."]}}